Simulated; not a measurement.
{"formula": "CuSb3(PO4)6", "space_group": "R3", "property": "Mössbauer parameters", "of": {"nucleus": "121Sb"}, "method": {"name": "r²SCAN", "program": "dft", "known_error": "In our tests its isomer shifts missed 16 measured ones by 0.5 mm/s on average, and its quadrupole couplings missed 83 measured ones of various elements, three of them Sb's, by 10% in the median."}, "notes": ["The parameters are for atoms at rest. Velocities are for the γ ray of 37.13 keV. The coupling is eQVzz, for the ground level's tabulated quadrupole moment Q of −543 mb (Stone, IAEA, INDC(NDS)-0833, 2021). A site's number counts its element's sites in the structure's order.", "The hyperfine field rests on the calculated magnetic order, leaves out its orbital and dipolar parts, and isn't given as a value. At Sb in Pd₂MnSb it was 15% too large (Phys. Rev. C 13, OSTI 7362589).", "The isomer shift is against InSb, from the density at the nucleus by a straight line that is fitted to the measured shifts of 16 sites. In our tests that line put InSb itself at +0.47 mm/s, and not at zero. How well it ranks similar crystals hasn't been tested.", "Spin–orbit coupling is left out, which can move the gradients at and beside Sb. In our tests it moved some heavy elements' by next to nothing, and Bi's in Bi₂Se₃ by over half.", "The gradients are those of the magnetic state, whose order, uneven filling of the orbitals or slight distortion can give a site a gradient or an asymmetry that the structure's symmetry forbids.", "The remaining notes are on the crystal's structure and ground state.", "r²SCAN can choose the wrong magnetic order, or give one to a crystal that really has none."], "caution": "The crystal's structure or ground state is in some doubt; see the notes after the results.", "structure": {"cell": {"a": 8.249, "c": 22.211}, "sites": [["Cu", "3a", 0, 0, 0.0042], ["Sb", "3a", 0, 0, 0.213], ["Sb", "3a", 0, 0, 0.498], ["Sb", "3a", 0, 0, 0.7059], ["P", "9b", 0.0036, 0.2839, 0.1026], ["P", "9b", 0.0052, 0.7126, 0.6065], ["O", "9b", 0.0849, 0.2223, 0.7563], ["O", "9b", 0.0005, 0.8019, 0.5456], ["O", "9b", -0.0335, 0.7989, 0.2668], ["O", "9b", 0.0887, 0.2221, 0.0544], ["O", "9b", 0.1439, 0.4616, 0.8309], ["O", "9b", 0.1963, 0.7526, 0.322], ["O", "9b", 0.1311, 0.4969, 0.1114], ["O", "9b", 0.2011, 0.7589, 0.6198]], "relaxed_in": "r²SCAN", "starting_structure": "a calculated one from the Materials Project"}, "values": {"sites": {"Sb1": {"isomer_shift_mm_per_s": 10.04, "quadrupole_coupling_mm_per_s": 0.68, "Vzz_1e21_V_per_m2": -1.56, "asymmetry": 0, "Vzz_axis": "along c", "contact_hyperfine_field_T": null}, "Sb2": {"isomer_shift_mm_per_s": 10.2, "quadrupole_coupling_mm_per_s": 0.37, "Vzz_1e21_V_per_m2": -0.84, "asymmetry": 0, "Vzz_axis": "along c", "contact_hyperfine_field_T": null}, "Sb3": {"isomer_shift_mm_per_s": 9.82, "quadrupole_coupling_mm_per_s": -0.23, "Vzz_1e21_V_per_m2": 0.53, "asymmetry": 0, "Vzz_axis": "along c", "contact_hyperfine_field_T": null}}, "mean_isomer_shift_mm_per_s": 10.02}, "ground_state": {"method": "r²SCAN", "program": "dft", "energy_above_hull_meV_per_atom": 0, "magnetic_order": "ferromagnetic", "kind_of_order_is_decided_in_this_method": false}, "notes_on_the_results": {"notes": ["At Sb1 the calculation gives a contact hyperfine field of −0.8 T, counted as positive along the crystal's net spin moment.", "At Sb2 the calculation gives a contact hyperfine field of +0.3 T, counted as positive along the crystal's net spin moment.", "At Sb3 the calculation gives a contact hyperfine field of −0.4 T, counted as positive along the crystal's net spin moment.", "By Löwdin's projections, Sb1's valence shell holds 0.90 s and 1.65 p electrons, of which the p orbital along the axis of Vzz holds 0.55 electrons, and the two across it 0.55 each on average; Sb2's valence shell holds 0.89 s and 1.65 p electrons, of which the p orbital along the axis of Vzz holds 0.55 electrons, and the two across it 0.55 each on average; Sb3's valence shell holds 0.91 s and 1.65 p electrons, of which the p orbital along the axis of Vzz holds 0.55 electrons, and the two across it 0.55 each on average. These counts move charge from anions to cations, so they compare only between sites with like neighbours, and to about 0.03 electron. In our tests an imbalance of under 0.2 electron followed the gradient poorly. In a few test crystals an s electron was worth about −19 mm/s of shift, and a p electron +1.", "The remaining notes are on the crystal's structure and ground state.", "The crystal's relaxation moved far from the starting structure.", "Learned potentials relaxed some other structures of this formula and put them higher, and DFT didn't calculate them, so one may still be lower.", "The magnetic order is undecided, since the lowest states are too close to rank with confidence. The spins lie 8.2 Å or more apart and hardly couple, so they would be paramagnetic at all but the lowest temperatures.", "Without a U, the gap in r²SCAN of a compound with moments on an open d shell can be several times too narrow."]}, "run_times": {"this_property": ["r²SCAN single point with electric field gradients (34 atoms, 128 k-points, spin-polarised): 53 s on 16 vCPUs (AMD EPYC).", "r²SCAN single point (34 atoms, 128 k-points, spin-polarised): 79 s on 16 vCPUs (AMD EPYC).", "Together these used 35 vCPU-minutes."]}}